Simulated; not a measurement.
{"formula": "Ca5GeSi2", "space_group": "I4/mcm", "property": "plasma frequency and Fermi velocity", "method": {"name": "r²SCAN", "program": "The DFT code and BoltzTraP2 26.3.1", "known_error": "In our tests on 28 metals, its plasma frequencies missed the measured ones by 13% in the median and were mostly too high, most of all in the magnets Fe and FeSn, at 1.7 and 2.6 times the measured."}, "notes": ["BoltzTraP2 interpolated the bands from 148 irreducible k-points. The sums over the Fermi surface are at 300 K, without spin–orbit coupling. The plasma frequency is Drude's, unscreened. All electrons are taken to have one mean free path λ, which isn't calculated. Correlations that make electrons heavier are left out."], "caution": "Some of these results are doubtful; see the notes after them.", "values": {"plasma_frequency_eV": 0.81, "rms_fermi_velocity_1e5_m_per_s": 1.82, "resistivity_times_mean_free_path_1e-16_ohm_m2": 170, "lowest_plasma_frequency_eV": 0.75, "highest_plasma_frequency_eV": 0.84, "resistivity_times_mean_free_path_along_best_axis_1e-16_ohm_m2": 166, "resistivity_times_mean_free_path_along_worst_axis_1e-16_ohm_m2": 172}, "structure": {"cell": {"a": 7.65, "c": 14.799}, "sites": [["Ca", "4c", 0, 0, 0], ["Ca", "16l", 0.1808, 0.6808, 0.1387], ["Ge", "4a", 0, 0, 0.25], ["Si", "8h", 0.3877, 0.8877, 0]], "relaxed_in": "r²SCAN", "starting_structure": "a calculated one from the Alexandria database"}, "ground_state": {"method": "r²SCAN", "program": "dft", "energy_above_hull_meV_per_atom": 0, "magnetic_order": "none"}, "notes_on_the_results": {"notes": ["The plasma frequency is 0.84 eV in the ab plane and 0.75 along c, with a root mean square of 0.81. On their own k-mesh, these sums have 0.21 states per eV and atom at the Fermi level.", "The resistivity times λ is 172 × 10⁻¹⁶ Ω m² in the ab plane and 166 along c, with a harmonic mean of 170.", "In this method it has few carriers, whose number rests on a slight overlap of the bands, so these figures are only rough."]}, "run_times": {"this_property": ["r²SCAN single point with band energies, 5 runs (16 atoms, 5×5×5 k-mesh): from 9 s (bands at 27 k-points) to 28 s (bands at 320 k-points) on 16 vCPUs (AMD EPYC), summing to 92 s.", "BoltzTraP2, band interpolation and Boltzmann transport, 3 runs (16 atoms, 6 bands): from 2 s (148 irreducible k-points) to 3 s (66 irreducible k-points) on 4 vCPUs (AMD EPYC), summing to 8 s.", "Together these used 25 vCPU-minutes."]}}